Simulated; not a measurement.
{"formula": "Rb2SnTe2", "space_group": "Cmc2_1", "property": "orbital make-up of the electronic states", "method": {"name": "r²SCAN+rVV10, with Löwdin's projections of the states", "program": "our DFT code", "known_error": "In our tests on 61 crystals, our DFT code and VASP agreed within 0.05 eV on a centre and 1 point on a share nine times in ten, but another choice of orbitals often changes a share by 10 to 60% of itself, and typically moves a centre by 0.1 eV, or by 0.3 for an early metal's d and 0.7 for a metal's p."}, "notes": ["Our DFT code projects the states on free atoms' orbitals, made orthogonal by Löwdin's method, and our own script averages over energy, so counts and shares are approximate.", "A shell's centre is the mean energy of the middle 80% of its filled states, over all its element's atoms, and its marks are the means around their 10% and 90% points. Its count includes its share of the bonds, so a formally empty shell has one too.", "Energies are from the valence-band top, and states are counted down to −17 eV. A shell may have gaps between its marks, so its centre is a mean and needn't be a level. Weight in a distant band can pull a mark far out, and the centre too.", "The shares of the highest filled and the lowest empty state are means over any states that are degenerate with them. Those within 0.3 eV can differ, since a flatter band nearby can outweigh that state.", "The rest of the states lies in shells that aren't named, such as most elements' outer s, or in no orbital, as between the atoms. Most metals' empty p shells aren't projected on, so their neighbours' counts and shares take in part of that weight.", "These states are calculated without spin–orbit coupling, which would split Rb 4p, Sn 5p and Te 5p.", "The remaining notes are on the crystal's structure and ground state.", "The gap in r²SCAN+rVV10 is typically 20 to 30% too narrow, by our tests.", "With spin–orbit coupling a gap in r²SCAN+rVV10 is usually too narrow, so it needn't be nearer the real one than the gap without."], "structure": {"cell": {"a": 4.583, "b": 23.863, "c": 7.58}, "sites": [["Rb", "4a", 0, 0.0281, 0], ["Rb", "4a", 0, 0.1965, 0.2495], ["Sn", "4a", 0, 0.3957, 0.1872], ["Te", "4a", 0, 0.1817, 0.7396], ["Te", "4a", 0, 0.4178, 0.8236]], "relaxed_in": "r²SCAN+rVV10", "starting_structure": "a calculated one from the Alexandria database"}, "values": {"filled_shells": {"Rb 4p": {"electrons_per_atom": 6.0, "centre_eV": -11.23, "lower_mark_eV": -11.5, "upper_mark_eV": -10.8}, "Sn 5s": {"electrons_per_atom": 1.7, "centre_eV": -6.11, "lower_mark_eV": -9.8, "upper_mark_eV": -1.1}, "Sn 5p": {"electrons_per_atom": 2.2, "centre_eV": null, "lower_mark_eV": null, "upper_mark_eV": -0.6}, "Te 5s": {"electrons_per_atom": 1.8, "centre_eV": -10.18, "lower_mark_eV": -11.3, "upper_mark_eV": -7.9}, "Te 5p": {"electrons_per_atom": 4.8, "centre_eV": -1.41, "lower_mark_eV": -3.5, "upper_mark_eV": -0.3}}, "shares_within_0.3_eV_of_the_valence_band_top_percent": {"Te 5p": 77, "Sn 5p": 10, "Sn 5s": 8, "the rest": 5}, "shares_within_0.3_eV_of_the_conduction_band_bottom_percent": {"Sn 5p": 58, "Te 5p": 18, "Te 5s": 7, "Sn 5s": 5, "the rest": 12}, "shares_of_the_highest_filled_state_percent": {"Te 5p": 81, "Sn 5s": 10, "Sn 5p": 6, "the rest": 4}, "shares_of_the_lowest_empty_state_percent": {"Sn 5p": 62, "Te 5p": 14, "Te 5s": 8, "Sn 5s": 4, "the rest": 13}}, "ground_state": {"method": "r²SCAN+rVV10", "program": "our DFT code", "energy_above_hull_meV_per_atom": 61, "magnetic_order": "none"}, "notes_on_the_results": {"notes": ["Part of Sn 5p lies far down, among the s bands, which pull its lower mark down to −8.5 eV, and can pull its centre too, which comes out at −2.50 eV, so neither is given as a value.", "The highest energy at which Rb 4p holds most of the states is −10.96 eV, with no empty range between that and the next filled states."]}, "run_times": {"this_property": ["Our DFT code, r²SCAN+rVV10 single point with density of states (10 atoms, 144 k-points, 1,152-point k-mesh for the density of states): 3.1 min on 16 vCPUs (Intel Xeon)."]}}